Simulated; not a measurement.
{"formula": "Tm", "space_group": "P6_3/mmc", "property": "the thermal expansion, the Grüneisen parameter, and the volume and bulk modulus when warm", "method": {"name": "quasi-harmonic phonons, starting from the crystal as relaxed in r²SCAN", "program": "The DFT code; the learned potential PET-OMat", "settings": {"functional": "r2SCAN", "axes": false}, "run_in": "r²SCAN", "by_quantity": ["bulk modulus: r²SCAN, Reuss's bound at 300 K", "Grüneisen parameter: r²SCAN, quasi-harmonic to first order, at 300 K", "heat capacity: r²SCAN, quasi-harmonic to first order, at constant pressure, with the electrons' part, if any, at 300 K", "linear thermal expansion: r²SCAN, quasi-harmonic to first order, at 300 K; a mean over directions", "mean linear thermal expansion: r²SCAN, quasi-harmonic to first order; a mean over directions"], "in_general": "Phonons at a few wavevectors are calculated with the crystal pulled and pushed, after relaxing it in the chosen functional. Grüneisen's relation gives the expansion, at the volume of 0 K. Further anharmonicity and magnetic disorder are left out. For 50 simple crystals at 300 K, PBEsol and r²SCAN were typically 5–10% off measurement, and one time in ten a quarter off (Adachi, 2009; Corruccini and Gniewek, 1961; others). The DFT code gives the forces and stresses. Our own scripts take the compliance and the phonons by finite differences, and sum over the modes. Learned potentials, on structures that they relaxed, usually guide the choice of wavevectors and swelling.", "caveats": ["Learned potentials only chose its wavevectors and screened its stability.", "This first-order formula was chosen here over the full quasi-harmonic one because it matched measured expansions better, and this crystal may have been among those compared.", "Our PAW files hold the 4f electrons of Tm in the core, as those of a trivalent ion, so its 4f moments and levels are left out unless a method treats that shell by name."]}, "notes": ["Thermal expansion, quasi-harmonic to first order, in the DFT code with r²SCAN. The phonons are frozen waves at 4 special wavevectors, in supercells of up to 8 atoms, with the crystal pulled and pushed by up to 0.8%. The wavevectors were chosen by the learned potential PET-OMat, which gives 9.4 × 10⁻⁶/K for the mean coefficient, on a structure that the potential relaxed and DFT didn't. In our tests such a set typically missed a denser one's mean coefficient by 1%, and one time in ten by 4%."], "structure": {"cell": {"a": 3.526, "c": 5.663}, "sites": [["Tm", "2c", "1/3", "2/3", 0.25]], "relaxed_in": "r²SCAN", "starting_structure": "a measured one from the Crystallography Open Database"}, "values": {"mean_linear_thermal_expansion_at_300_K_by_r²SCAN_in_10⁻⁶/K": 8.2, "mean_linear_thermal_expansion_from_300_to_1000_K_by_r²SCAN_in_10⁻⁶/K": 8.2, "mean_Grüneisen_parameter_at_300_K_by_r²SCAN": 0.81, "thermal_pressure_coefficient_at_300_K_by_r²SCAN_in_MPa/K": 1.11, "Reuss_bulk_modulus_at_300_K_by_r²SCAN_in_GPa": "44.7 (and 45.5 at 0 K without vibrations)", "heat_capacity_at_constant_pressure_at_300_K_by_r²SCAN_in_J/(K·mol_of_atoms)": 25.4, "volume_at_300_K_with_vibrations_by_r²SCAN_in_Å³_per_atom": "30.73 (and 30.49 without them)", "mean_linear_thermal_expansion_at_300_K_in_the_full_quasi-harmonic_approximation_by_r²SCAN_in_10⁻⁶/K": 8.4, "share_of_the_positive_part_of_the_expansion_at_300_K_that_modes_with_a_negative_Grüneisen_parameter_cancel_by_r²SCAN_in_%": 0}, "notes_on_the_results": {"notes": ["At 300 K the mean linear coefficient is 8.2 × 10⁻⁶/K. The mean coefficient is 7.2 at 100 K, 8.0 at 200 K, 8.2 at 400 K, 8.2 at 500 K, 8.3 at 700 K, 8.3 at 1000 K and 8.2 at 1300 K, and averages 8.2 from 300 to 1000 K. The modes and the stiffness are kept as at 0 K, so a real crystal's coefficient usually rises further when hot.", "At 300 K the coefficient is the mean Grüneisen parameter, 0.81, times the heat capacity, 1.37 J/(K cm³), over three times the bulk modulus, 45.3 GPa by Reuss's bound, all at the volume that zero-point motion gives at 0 K. The first two multiply to the thermal pressure coefficient, by which the pressure rises at fixed volume: 1.11 MPa/K. The full quasi-harmonic approximation, which lets the crystal soften as it swells and here, as a simplification, takes each frequency as a straight line in the strain, gives 8.4 × 10⁻⁶/K, which is no surer.", "The lowest third of the modes, at 58 cm⁻¹ on average, have a Grüneisen parameter of 0.39, and add 1.3 × 10⁻⁶/K to the mean coefficient. For the middle third (87 cm⁻¹) those are 0.90 and 3.0, and for the highest (105 cm⁻¹) 1.21 and 3.9. In our test, a finer set of wavevectors typically moved such a parameter by under 0.1, but by up to 0.4, and a frequency by up to 6%. No mode at these wavevectors has a negative Grüneisen parameter.", "Zero-point motion changes the static crystal's volume by +0.16%, and warming to 300 K by a further +0.60%, which makes 30.73 Å³ per atom. That takes the bulk modulus from the static crystal's 45.5 GPa to 44.7. The heat capacity at 300 K is 25.3 J/(K·mol of atoms) at constant volume, and 25.4 at constant pressure. Of each, 0.7 is the electrons'.", "The calculated modes' frequencies follow, in cm⁻¹ at the volume of 0 K, with each one's Grüneisen parameter under an even pressure in brackets. At q = (0, 0, 1/4), which stands for 6.2% of the zone: 2 × 27 (0.39), 44 (0.92), 2 × 66 (0.42), 100 (1.76). At q = (1/4, 0, 1/4), which stands for 37.5% of the zone: 51 (0.15), 53 (0.48), 83 (1.17), 85 (0.68), 89 (1.05), 106 (1.32). At q = (1/2, 0, 1/4), which stands for 18.8% of the zone: 67 (0.35), 70 (0.33), 86 (0.79), 99 (0.80), 105 (1.50), 110 (1.21). At q = (1/4, 1/4, 1/4), which stands for 37.5% of the zone: 64 (0.33), 73 (0.71), 95 (0.85), 96 (0.98), 104 (1.20), 112 (1.23). Here q is in the reciprocal axes of the conventional cell.", "In DFT the crystal is stable at the wavevectors that were calculated, near the volume that zero-point motion gives it, and hasn't been tested elsewhere. The electrons are smeared by 0.25 eV, which can hide an instability that comes from states near the Fermi level. The crystal is stable throughout the zone in the learned potential PET-OMat, on a structure that the potential relaxed and DFT didn't. Left out are defects, melting and other changes of phase, and any anharmonicity beyond the modes' shift with strain. The spins keep their order at 0 K, so what its loss does to the volume, which makes Invar and other magnets shrink, is left out too. Tm keeps one valence at every temperature here, though in some real metals that changes, and the volume with it."], "on_the_method": {"caveats": ["The wavevectors were chosen by the learned potential PET-OMat, which gives 9.4 × 10⁻⁶/K for the mean coefficient, on a structure that the potential relaxed and DFT didn't. In our tests such a set typically missed a denser one's mean coefficient by 1%, and one time in ten by 4%.", "For the middle third (87 cm⁻¹) those are 0.90 and 3.0, and for the highest (105 cm⁻¹) 1.21 and 3.9. In our test, a finer set of wavevectors typically moved such a parameter by under 0.1, but by up to 0.4, and a frequency by up to 6%."]}}, "run_times": {"this_calculation": ["The learned potential PET-OMat, relaxation, and quasi-harmonic phonons in supercells (2-atom unit cell): 14 s on 4 vCPUs (AMD EPYC).", "r²SCAN single point, 8 runs (2 atoms, 4,332 k-points, spin-polarised): 27 to 33 s each on 4 vCPUs (AMD EPYC), summing to 4.0 min.", "r²SCAN single point, 12 runs (8 atoms, spin-polarised): from 37 s (120 k-points) to 92 s (144 k-points) on 16 vCPUs, summing to 12 min.", "Together these used 3.6 vCPU-hours."]}}